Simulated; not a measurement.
{"formula": "CaAg2BiSb", "space_group": "P4/nmm", "property": "relaxed structure and formation energy", "method": {"name": "r²SCAN+rVV10", "program": "our DFT code"}, "notes": ["A learned potential took the relaxation's first steps, and DFT finished it. No distortion of lower symmetry was looked for, except any that an order of spins or orbitals brings, so the crystal may be unstable against one.", "The values with spin–orbit coupling rest on a further run, with no atom moved. All the others leave it out. In our tests on six compounds, our DFT code and VASP differed by 0.01 eV per atom on average in the coupling's effect on the formation energy.", "The hull is built from a list of measured and predicted phases of these elements, in the same method. Most of those were relaxed by a learned potential and then loosely by DFT, which in a few left the potential's cell as it was.", "In our tests the cohesive energies of 22 transition metals missed by 0.4 eV per atom on average, and a compound carries its elements' errors in proportion.", "Without spin–orbit coupling, which lowers free atoms of Tl, Pb, Bi and Po, the cohesive energy is too high.", "The states at the Fermi level are averaged over about 0.1 eV.", "A label such as Ag1 counts that element's sites, in the structure's order.", "Our list of phases has no other structure of this formula, so none was compared."], "values": {"formation_energy_eV_per_atom": -0.361, "energy_above_hull_meV_per_atom": 122, "cohesive_energy_eV_per_atom": 3.14, "band_gap_eV": 0.0, "states_at_fermi_level_per_eV_per_atom": 0.21, "unenhanced_sommerfeld_coefficient_mJ_per_K2_per_mol_of_atoms": 0.5, "density_g_per_cm3": 7.51, "volume_Å3_per_atom": 25.94, "magnetic_order": "none", "formation_energy_with_spin_orbit_eV_per_atom": -0.346, "band_gap_with_spin_orbit_eV": 0.0, "states_at_fermi_level_with_spin_orbit_per_eV_per_atom": 0.22, "dimensions_of_bonding": 3, "is_polar": false, "nearest_neighbours_Å": {"Ag–Sb": 2.63, "Ag–Bi": 2.95, "Ca–Sb": 3.4}, "neighbours": {"Ca": "4 Sb at 3.40 Å and 8 Ag (4 at 3.52 and 4 at 3.63 Å)", "Ag1": "4 Sb at 2.84 Å, 4 Ag at 3.25 Å and 4 Ca at 3.52 Å", "Ag2": "1 Sb at 2.63 Å, 4 Bi at 2.95 Å and 4 Ca at 3.63 Å", "Bi": "4 Ag at 2.95 Å and 4 Bi at 3.25 Å", "Sb": "5 Ag (1 at 2.63 and 4 at 2.84 Å) and 4 Ca at 3.40 Å"}, "lowest_mixture_of_other_formulas": [{"formula": "CaAgSb", "space_group": "P-62m", "share_of_atoms": 0.6, "formation_energy_eV_per_atom": -0.805, "structure_is_by_analogy": true}, {"formula": "Ag", "share_of_atoms": 0.2}, {"formula": "Bi", "share_of_atoms": 0.2}], "energy_above_that_mixture_meV_per_atom": 122}, "structure": {"origin_choice": 2, "cell": {"a": 4.59, "c": 12.313}, "sites": [["Ca", "2c", 0.25, 0.25, 0.217], ["Ag", "2a", 0.75, 0.25, 0], ["Ag", "2c", 0.25, 0.25, 0.6502], ["Bi", "2b", 0.75, 0.25, 0.5], ["Sb", "2c", 0.25, 0.25, 0.864]], "relaxed_in": "r²SCAN+rVV10", "before_relaxation": {"source": "a calculated one from the Open Quantum Materials Database", "space_group": "P4/nmm", "origin_choice": 2, "cell": {"a": 4.636, "c": 12.425}, "sites": [["Ca", "2c", 0.25, 0.25, 0.2142], ["Ag", "2a", 0.75, 0.25, 0], ["Ag", "2c", 0.25, 0.25, 0.6511], ["Bi", "2b", 0.75, 0.25, 0.5], ["Sb", "2c", 0.25, 0.25, 0.8645]]}}, "notes_on_the_results": {"notes": ["The formation energy is relative to fcc Ca, fcc Ag, rhombohedral Bi and rhombohedral Sb.", "The CaAgSb in the mixture lies 8 meV per atom below a measured form, which is in space group Pnma (COD 1509165).", "No lower state came from starting with parallel spins.", "Its electrons could fill whole bands, but these overlap the next by at least 1.28 eV."], "on_the_method": {"known_error": "On compounds with a large volume per atom in our tests, it missed measured formation enthalpies by 0.06 eV per atom and volumes by 1.7% on average. Its competing phases and elements may have used any of our builds. Put on one zero, their energies agreed within 0.13 meV per atom in nine of ten, but about one magnetic run in fifty ended in another state."}}, "run_times": {"relaxation_and_ground_state": ["The learned potential PET-MAD, first guess at the structure, which DFT may not use (10 atoms): 13 s on 4 vCPUs (AMD EPYC).", "Our DFT code, r²SCAN+rVV10 single point, 5 runs (10 atoms): from 8 s (128 k-points, light settings) to 19 s (324 k-points) on 4 vCPUs, summing to 75 s.", "Our DFT code, r²SCAN+rVV10 relaxation (10 atoms, 128 k-points, 5 steps): 8 s on 16 vCPUs (AMD EPYC).", "Our DFT code, r²SCAN+rVV10 single point with band energies (10 atoms, 196 k-points, bands at 101 k-points): 14 s on 16 vCPUs (AMD EPYC).", "Our DFT code, r²SCAN+rVV10 single point with density of states (10 atoms, 147 k-points, 1,176-point k-mesh for the density of states): 5 s on 16 vCPUs (AMD EPYC).", "Our DFT code, r²SCAN+rVV10+SOC single point with density of states (10 atoms, 147 k-points, 1,176-point k-mesh for the density of states): 46 s on 16 vCPUs (AMD EPYC).", "Together these used 25 vCPU-minutes."]}}